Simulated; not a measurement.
{"material": "amorphous B₄₂Si₄₀Al₁₈ oxynitride with 48% N", "family": "silicate glasses and oxynitrides", "design": {"base": "B", "second": "Si", "second_percent": 40, "third": "Al", "third_percent": 18, "fourth": null, "fourth_percent": 0, "nitrogen": 48}, "nominal_atomic_percent": {"Al": 7.59, "B": 17.71, "N": 27.76, "O": 30.07, "Si": 16.87}, "method": "One cell of this glass, which learned potentials quenched from the melt and DFT then relaxed. One cell's values scatter about the glass's. Springs kept the hot anions from pairing. So fast a quench leaves more disorder than a real glass has, and the composition may really crystallise or unmix. VASP then calculated the cells in r²SCAN+rVV10 at one k-point, without spin. A cell counts as relaxed if no force is over 0.15 eV/Å. A learned potential proposes how the ions follow a strain or a field, and directions in which it slides are pinned. That can leave one cell's modulus a fifth too high. The moduli are Voigt's averages, an upper bound. Neighbours are counted within 1.32 times the cation's usual distance to its three nearest anions, and their means are over the cations. The mean bond length averages each kind of bond's median. The formation energy is from the elements' crystals and molecules, whose runs had their own cutoff and k-meshes, with no correction. The electrons' responses are plain r²SCAN's. The spectrum is of independent electrons on a finer mesh, with the empty bands raised by HSE06's shift. Tauc's line is fitted where α is 30,000 to 200,000 per cm, and no gap is given where it ends well below the cells' lowest transitions. The index is at 633 nm, from ε∞ in a finite field, with that spectrum's dispersion.", "check_against_measurements": {"summary": "Against measurements on dense films and bulk glasses of oxides and oxynitrides, this method's mean error, and its root-mean-square error in a change, were: density 1% low and 5% (45 cases); Young's modulus 18% low and 21% (29 cases); index 1% high and 3% (34 cases); dielectric constant κ 3% low and 37% (76 cases); Tauc gap 13% low and 23% (31 cases, and 1 with no value). Over amorphous materials of all sorts, they were 1% high and 2% for 50 bond lengths, and 1% high and 13% for 53 coordination numbers. No formation energy or thermal conductivity was compared.", "properties": {"density": {"bar": "met", "least_change_taken_as_resolved": "12%"}, "Young's modulus": {"bar": "missed, with an error in a change of 21% (23% among films), against a bar of 11% and 64% for predicting no change", "least_change_taken_as_resolved": "26%"}, "refractive index": {"bar": "missed, with an error in a change of 4.1% among films, against a bar of 3.5% and 19% for predicting no change", "least_change_taken_as_resolved": "7%"}, "dielectric constant κ": {"bar": "missed, with an error in a change of 37% (45% among films), against a bar of 15% and 90% for predicting no change", "least_change_taken_as_resolved": "57%"}, "Tauc gap": {"bar": "missed, with an error in a change of 23%, against a bar of 9% and 39% for predicting no change", "least_change_taken_as_resolved": "26%"}, "mean bond length": {"bar": "missed, with an error in a change of 2.7% among films, against a bar of 2% and 22% for predicting no change", "least_change_taken_as_resolved": "4%"}, "mean coordination number": {"bar": "missed, with an error in a change of 13% (15% among films), against a bar of 10% and 69% for predicting no change", "least_change_taken_as_resolved": "17%"}}}, "caution": "Some of these results are doubtful; see the notes after them.", "atoms_in_the_cell": {"Al": 7, "B": 18, "N": 29, "O": 30, "Si": 18}, "density_g_per_cm3": 2.61, "youngs_modulus_gpa": 137.793, "mean_coordination": 3.581, "mean_bond_length_angstrom": 1.621, "formation_energy_ev_per_atom": -1.895, "static_dielectric_constant": 6.289, "refractive_index": 1.778, "tauc_gap_ev": 4.671, "bulk_modulus_gpa": 97.957, "shear_modulus_gpa": 54.44, "electronic_dielectric_constant": 3.092, "hse06_gap_between_levels_at_gamma_ev": 3.971, "failures": [], "structure_from_the_learned_potential": {"cubic_cell_side_angstrom": 10.439, "positions_angstrom": {"Al": [[6.311, 4.863, 1.969], [0.095, 4.964, 1.02], [2.46, 8.841, 7.559], [4.865, 2.92, 3.441], [7.282, 8.871, 7.35], [6.505, 0.966, 5.506], [2.251, 0.733, 9.164]], "B": [[2.8, 3.298, 8.724], [3.359, 7.402, 0.287], [4.838, 4.284, 7.613], [9.696, 5.374, 8.805], [0.483, 6.519, 6.99], [4.913, 3.901, 10.054], [4.791, 7.293, 8.691], [8.903, 2.437, 6.475], [4.097, 7.923, 6.395], [2.633, 4.056, 0.707], [8.063, 6.262, 4.695], [6.279, 0.592, 2.827], [8.624, 3.984, 3.502], [0.434, 2.26, 7.972], [1.9, 3.115, 2.845], [9.3, 0.547, 4.922], [8.723, 1.777, 9.241], [1.21, 6.68, 9.331]], "N": [[1.82, 4.237, 1.744], [5.631, 3.476, 0.805], [8.054, 3.54, 7.077], [5.985, 1.519, 3.811], [3.385, 3.865, 10.015], [6.428, 9.565, 3.026], [0.294, 5.693, 9.744], [3.614, 3.475, 7.6], [7.725, 6.444, 6.137], [2.924, 8.523, 5.784], [7.91, 7.297, 3.743], [9.944, 5.567, 7.39], [4.556, 6.944, 10.067], [10.417, 2.638, 6.653], [5.218, 4.785, 3.387], [5.24, 5.068, 6.5], [8.377, 1.362, 5.734], [7.588, 2.353, 9.6], [6.992, 6.403, 1.106], [5.132, 1.355, 6.699], [3.858, 7.703, 7.789], [6.292, 7.211, 8.379], [1.632, 2.411, 8.726], [6.604, 0.781, 1.375], [8.726, 4.927, 4.627], [8.484, 8.706, 1.55], [3.992, 3.271, 4.966], [9.815, 1.282, 8.666], [5.673, 4.202, 8.83]], "O": [[3.28, 2.342, 2.541], [9.007, 9.178, 7.557], [0.81, 9.122, 1.657], [5.302, 7.558, 5.84], [2.77, 10.169, 2.875], [0.784, 6.785, 5.708], [9.867, 3.332, 0.836], [1.772, 7.651, 3.483], [3.159, 5.942, 4.934], [9.905, 9.398, 9.974], [6.383, 10.044, 8.216], [1.184, 9.952, 8.209], [0.2, 0.852, 4.762], [1.454, 3.227, 4.166], [2.36, 1.523, 6.071], [9.383, 2.798, 3.375], [5.123, 1.429, 9.578], [3.559, 10.325, 8.321], [7.827, 4.229, 2.482], [8.45, 4.92, 9.249], [6.936, 9.462, 5.653], [6.277, 8.83, 0.126], [3.376, 8.084, 1.461], [1.102, 1.88, 2.262], [9.49, 0.732, 1.433], [2.537, 0.639, 0.411], [1.172, 7.233, 8.011], [9.704, 6.207, 1.899], [8.917, 9.875, 4.209], [2.125, 7.245, 10.15]], "Si": [[6.964, 9.524, 1.402], [9.827, 9.594, 1.131], [8.34, 7.041, 2.029], [8.699, 4.982, 6.345], [2.195, 7.232, 4.975], [6.233, 7.225, 10.305], [2.506, 1.007, 1.944], [5.101, 0.544, 8.184], [1.035, 2.128, 5.337], [6.222, 1.966, 0.248], [3.781, 2.334, 6.272], [2.189, 8.714, 2.383], [9.911, 2.203, 1.95], [7.383, 3.827, 8.641], [4.411, 4.888, 4.875], [6.155, 6.469, 6.748], [9.995, 9.971, 8.503], [7.535, 8.965, 4.17]]}}, "structure_relaxed_by_dft": {"cubic_cell_side_angstrom": 10.414, "positions_angstrom": {"Al": [[6.289, 4.855, 1.964], [0.106, 4.965, 1.019], [2.447, 8.85, 7.522], [4.854, 2.923, 3.424], [7.263, 8.862, 7.343], [6.49, 0.969, 5.496], [2.242, 0.742, 9.155]], "B": [[2.786, 3.307, 8.717], [3.373, 7.391, 0.277], [4.832, 4.269, 7.599], [9.687, 5.355, 8.79], [0.481, 6.507, 6.961], [4.896, 3.912, 10.036], [4.787, 7.306, 8.665], [8.879, 2.406, 6.463], [4.093, 7.929, 6.362], [2.638, 4.067, 0.73], [8.05, 6.219, 4.68], [6.257, 0.593, 2.837], [8.603, 3.949, 3.497], [0.434, 2.268, 7.953], [1.89, 3.126, 2.838], [9.27, 0.516, 4.922], [8.711, 1.765, 9.273], [1.223, 6.67, 9.299]], "N": [[1.82, 4.254, 1.768], [5.594, 3.476, 0.819], [8.031, 3.511, 7.065], [5.974, 1.532, 3.809], [3.374, 3.893, 10.001], [6.395, 9.532, 3.027], [0.316, 5.674, 9.72], [3.603, 3.467, 7.592], [7.717, 6.405, 6.122], [2.906, 8.493, 5.753], [7.872, 7.258, 3.737], [9.943, 5.539, 7.373], [4.561, 6.905, 10.033], [10.39, 2.632, 6.633], [5.179, 4.801, 3.369], [5.228, 5.055, 6.489], [8.353, 1.331, 5.73], [7.568, 2.349, 9.608], [6.985, 6.383, 1.102], [5.129, 1.356, 6.696], [3.879, 7.771, 7.772], [6.301, 7.214, 8.349], [1.61, 2.426, 8.733], [6.585, 0.783, 1.381], [8.723, 4.886, 4.617], [8.466, 8.685, 1.556], [3.994, 3.267, 4.961], [9.776, 1.279, 8.639], [5.665, 4.194, 8.815]], "O": [[3.28, 2.349, 2.53], [8.996, 9.134, 7.496], [0.821, 9.105, 1.618], [5.285, 7.513, 5.801], [2.756, 10.148, 2.894], [0.747, 6.788, 5.67], [9.853, 3.336, 0.821], [1.766, 7.61, 3.439], [3.115, 5.908, 4.94], [9.846, 9.34, 9.915], [6.395, 10.045, 8.225], [1.174, 9.949, 8.176], [0.2, 0.818, 4.768], [1.442, 3.202, 4.157], [2.361, 1.507, 6.057], [9.343, 2.748, 3.348], [5.098, 1.439, 9.572], [3.547, 10.324, 8.299], [7.793, 4.216, 2.49], [8.432, 4.914, 9.224], [6.893, 9.438, 5.652], [6.264, 8.811, 0.133], [3.393, 8.086, 1.447], [1.099, 1.87, 2.239], [9.468, 0.729, 1.363], [2.559, 0.616, 0.419], [1.177, 7.226, 7.977], [9.69, 6.193, 1.911], [8.884, 9.821, 4.198], [2.142, 7.238, 10.114]], "Si": [[6.943, 9.506, 1.412], [9.802, 9.555, 1.098], [8.32, 7.02, 2.032], [8.696, 4.946, 6.337], [2.168, 7.212, 4.945], [6.232, 7.204, 10.277], [2.509, 1.005, 1.947], [5.095, 0.552, 8.183], [1.029, 2.109, 5.331], [6.2, 1.974, 0.263], [3.775, 2.328, 6.266], [2.192, 8.698, 2.367], [9.887, 2.187, 1.919], [7.37, 3.803, 8.63], [4.391, 4.887, 4.869], [6.149, 6.448, 6.729], [9.959, 9.953, 8.456], [7.493, 8.921, 4.172]]}}, "notes_on_the_results": {"known_limit": "Over the 6 cells of amorphous B₄₂Si₄₀Al₁₈ oxynitride with 48% N, 8 of the 108 B atoms have only two neighbours. The learned potential's fast quench often leaves such atoms, so boron's coordination here, and the properties that depend on it, needn't be a real glass's."}, "run_times": ["melt and quench on the learned potential PET-MAD-S 1.6 (with VASP's single points, to correct its pressure), 6 runs (97 to 102 atoms): 2,854 to 6,945 s each on 4 vCPUs (AMD EPYC, Intel Xeon).", "r²SCAN+rVV10 relaxation in VASP, 6 runs (97 to 102 atoms): 249 to 606 s each on 16 vCPUs (AMD EPYC, Intel Xeon).", "r²SCAN response to a field in VASP, 4 runs (102 atoms): 947 to 1,938 s each on 16 vCPUs (AMD EPYC).", "r²SCAN+rVV10 force constants in VASP, 4 runs (102 atoms): 451 to 814 s each on 16 vCPUs (AMD EPYC, Intel Xeon).", "r²SCAN+rVV10 elastic constants in VASP, 6 runs (97 to 102 atoms): 557 to 904 s each on 16 vCPUs (AMD EPYC, Intel Xeon).", "HSE06 levels in VASP, 4 runs (102 atoms): 117 to 163 s each on 16 vCPUs (AMD EPYC).", "r²SCAN optical spectrum in VASP, 4 runs (102 atoms): 328 to 720 s each on 16 vCPUs (AMD EPYC, Intel Xeon)."]}